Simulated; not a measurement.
{"formula": "YCuZnP2", "space_group": "P3m1", "property": "phonon spectrum", "method": {"name": "harmonic phonons by finite displacements in r²SCAN", "program": "The DFT code for the forces and phonopy 4.13 for the interpolation, with our own scripts for the force constants and sums", "known_error": "In our tests of r²SCAN on insulators without moments, the highest optical frequency at Γ, without any longitudinal shift, was typically 1.3% from the measured one (91 crystals) and the entropy at 298 K 1.2% (62), with nine in ten within about 6 and 4%, but one soft polar mode was 30% too low."}, "notes": ["The force constants are from frozen waves at 4 distinct wavevectors, on a superlattice that is at least 7 Å across.", "The LO–TO splitting is from Born charges and ε∞ found by perturbation theory with r²SCAN.", "The optical frequencies at Γ are without the shift of the longitudinal modes.", "On a superlattice under 10 Å across the displacements may be off by 5% or more, since it has few of the long waves on which they rest.", "The sums over the modes are given whether or not the crystal survives to each temperature, and leave out anharmonicity and thermal expansion.", "An instability between the calculated wavevectors could be missed, as could a weak one to a uniform strain.", "The Debye temperature is that of a Debye spectrum with the same mean frequency, and can lie far from the usual one, which rests on the sound waves.", "The dispersion's lines are in the reciprocal axes of the conventional cell, and run from Γ up to the wave that doubles the primitive cell. A point with * is interpolated, which is least sure for the lowest branches, and can make a real mode imaginary. At ζ = 0 the longitudinal modes have their shift for that direction. On a superlattice under 10 Å across, a low mode with * can be off by half or more, as one was in our test of HfVGe."], "caution": "The crystal's structure or ground state is in some doubt; see the notes after the results.", "values": {"has_imaginary_modes": false, "highest_frequency_cm-1": 355, "optical_frequencies_at_gamma_cm-1": [86, 86, 118, 128, 128, 198, 235, 264, 264, 289, 289, 339], "highest_longitudinal_frequency_at_gamma_cm-1": 349, "frequencies_at_zone_boundary_cm-1": {"A": [39, 39, 84, 84, 101, 129, 129, 142, 161, 274, 274, 282, 282, 286, 355], "L": [88, 90, 105, 110, 125, 128, 137, 147, 198, 252, 281, 305, 306, 334, 340], "M": [94, 98, 104, 114, 127, 131, 134, 148, 194, 264, 290, 297, 317, 330, 341]}, "dispersion_cm-1": {"(ζ, 0, 0)": {"ζ = 0": [0, 0, 0, 86, 86, 118, 128, 133, 198, 235, 264, 289, 289, 319, 339], "ζ = 1/8*": [35, 42, 70, 89, 97, 118, 128, 137, 194, 236, 267, 290, 295, 320, 337], "ζ = 1/4*": [67, 74, 94, 107, 118, 123, 128, 152, 181, 244, 276, 293, 308, 324, 335], "ζ = 3/8*": [90, 90, 100, 111, 125, 130, 131, 158, 184, 257, 286, 296, 316, 327, 338], "ζ = 1/2": [94, 98, 104, 114, 127, 131, 134, 148, 194, 264, 290, 297, 317, 330, 341]}, "(ζ, ζ, 0)": {"ζ = 0": [0, 0, 0, 86, 86, 118, 128, 133, 198, 235, 264, 289, 289, 319, 339], "ζ = 1/6*": [74, 88, 101, 109, 120, 122, 130, 159, 175, 247, 283, 294, 313, 322, 334], "ζ = 1/4*": [94, 105, 112, 119, 124, 126, 132, 162, 179, 262, 299, 304, 318, 323, 332], "ζ = 1/3*": [97, 114, 114, 124, 124, 126, 130, 171, 173, 268, 308, 314, 316, 322, 327], "ζ = 1/2": [94, 98, 104, 114, 127, 131, 134, 148, 194, 264, 290, 297, 317, 330, 341]}, "(0, 0, ζ)": {"ζ = 0": [0, 0, 0, 86, 86, 118, 128, 128, 198, 264, 264, 289, 289, 292, 349], "ζ = 1/8*": [15, 15, 38, 86, 86, 119, 128, 128, 195, 265, 265, 288, 288, 291, 350], "ζ = 1/4*": [27, 27, 71, 85, 85, 121, 128, 128, 187, 268, 268, 287, 287, 289, 352], "ζ = 3/8*": [36, 36, 84, 84, 94, 129, 129, 130, 173, 272, 272, 284, 284, 287, 355], "ζ = 1/2": [39, 39, 84, 84, 101, 129, 129, 142, 161, 274, 274, 282, 282, 286, 355]}}, "density_of_states": {"bin_width_cm-1": 20, "percent_of_modes": [0, 0, 1, 2, 12, 14, 17, 5, 4, 4, 0, 0, 5, 3, 9, 10, 10, 1]}, "mean_frequency_cm-1": 193, "mean_frequency_by_element_cm-1": {"Y": 148, "Cu": 116, "Zn": 140, "P": 281}, "debye_temperature_of_the_mean_frequency_K": 371, "widest_gap_cm-1": 37, "branch_groups": [{"branches": 9, "range_cm-1": [0, 198], "kinetic_energy_percent": {"Cu": 32, "Y": 31, "Zn": 30}}, {"branches": 6, "range_cm-1": [235, 355], "kinetic_energy_percent": {"P": 89}}], "zero_point_energy_meV_per_atom": 35.9, "vibrational_free_energy_meV_per_atom": {"50 K": 36, "100 K": 32, "200 K": 15, "298 K": -12, "600 K": -137, "1000 K": -362}, "vibrational_entropy_J_per_K_mol_atoms": {"50 K": 2.7, "100 K": 9.8, "200 K": 22.1, "298 K": 30.9, "600 K": 47.5, "1000 K": 60.1}, "isochoric_heat_capacity_J_per_K_mol_atoms": {"50 K": 6.4, "100 K": 14.2, "200 K": 20.8, "298 K": 22.9, "600 K": 24.4, "1000 K": 24.7}, "isochoric_specific_heat_at_298_K_J_per_g_K": 0.409, "mean_on_site_force_constant_N_per_m": {"Y": 127, "Cu": 57, "Zn": 91, "P": 152}, "rms_displacement_along_one_axis_at_298_K_Å": {"Y": 0.076, "Cu": 0.105, "Zn": 0.094, "P": 0.077}, "rms_displacement_along_one_axis_at_0_K_Å": {"Y": 0.038, "Cu": 0.05, "Zn": 0.046, "P": 0.047}, "rms_displacement_by_axis_at_298_K_Å": {"Y": {"c": 0.078, "perpendicular to c": 0.075}, "Cu": {"c": 0.114, "perpendicular to c": 0.101}, "Zn": {"c": 0.09, "perpendicular to c": 0.096}, "P": {"c": 0.077, "perpendicular to c": 0.077}}}, "structure": {"cell": {"a": 3.954, "c": 6.54}, "sites": [["Y", "1a", 0, 0, 0], ["Cu", "1b", "1/3", "2/3", 0.3443], ["Zn", "1c", "2/3", "1/3", 0.6078], ["P", "1b", "1/3", "2/3", 0.7277], ["P", "1c", "2/3", "1/3", 0.2415]], "relaxed_in": "r²SCAN", "starting_structure": "a calculated one from the Materials Project"}, "ground_state": {"method": "r²SCAN", "program": "dft", "energy_above_hull_meV_per_atom": 0, "magnetic_order": "none"}, "notes_on_the_results": {"notes": ["The zone's boundary is listed only where a wave doubles the cell. The softest mode there has 31% of its kinetic energy on Y, 26% on Cu, 21% on P and 21% on Zn, and moves the atoms mostly perpendicular to c.", "The remaining notes are on the crystal's structure and ground state.", "In r²SCAN, a gap as narrow as this crystal's is often half the real one, or less."]}, "run_times": {"this_property": ["r²SCAN single point, 36 runs: from 13 s (5 atoms, 864 k-points) to 30 s (10 atoms, 432 k-points) on 16 vCPUs (AMD EPYC), summing to 13 min.", "r²SCAN DFPT permittivity and Born charges with their ground state (5 atoms, 288 k-points, 1,944-point k-mesh for the density and further k-points of its own for the field's response): 2.7 min on 4 vCPUs (AMD EPYC).", "phonopy, phonon spectrum and thermal properties from given force constants (5 atoms): 2 s on 4 vCPUs (Intel Xeon).", "phonopy, phonon density of states from given force constants (5 atoms): 2 s on 4 vCPUs (Intel Xeon).", "phonopy, phonon dispersion from given force constants (5 atoms): 1 s on 4 vCPUs (Intel Xeon).", "Together these used 3.6 vCPU-hours."]}}